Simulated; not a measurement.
{"formula": "Sr5Pd2In", "space_group": "I4/mcm", "property": "surface energy and work function", "of": {"face": "(1 1 0)", "terminations": ["Sr4Pd2, with Pd at 1.41 Å beneath it as cut", "Pd, with 2 Sr at 0.60 Å beneath it as cut"]}, "method": {"name": "r²SCAN on a slab", "program": "dft", "known_error": "In our r²SCAN tests, work functions were 0.2 eV too low on average and up to 0.7 (37 faces of 16 crystals), and five elements' mean surface energies within 21% of measurement; compounds' are untested."}, "notes": ["The surface stress is rough: in our test on one face of a metal, it went from 0.8 to 1.9 N/m with the mesh and the thickness.", "The cut breaks 10.9 Sr–Pd (3.23 to 3.34 Å), 6.6 Sr–Sr (3.75 to 4.03 Å), 4.4 Sr–In (3.57 Å) and 1.1 Pd–Pd (2.82 Å) bonds per nm², for the two new faces together.", "The slab's two sides differ, so its energy and stress are their means, and any pair of numbers is in the order of the terminations.", "The slab is bare and stoichiometric. A learned potential (PET-OMat) chose its cut and starting positions, from which r²SCAN relaxed it, with its middle held. A reconstruction may have been missed, and no other thickness was tried."], "structure": {"cell": {"a": 8.375, "c": 15.43}, "sites": [["Sr", "4c", 0, 0, 0], ["Sr", "16l", 0.1702, 0.6702, 0.136], ["Pd", "8h", 0.3808, 0.8808, 0], ["In", "4a", 0, 0, 0.25]], "relaxed_in": "r²SCAN", "starting_structure": "a calculated one from the Alexandria database", "slab": {"atoms": 32, "thickness_A": 11.8, "surface_cell": {"a": 9.73, "b": 9.73, "gamma": 105.0}}}, "values": {"mean_surface_energy_J_per_m2": 0.68, "work_function_eV": [2.73, 3.02], "mean_tensile_surface_stress_averaged_over_directions_N_per_m": 0.1, "outer_atoms_move_out_from_slab_middle_A": [{"Pd": -0.28, "Sr": -0.03}, {"Pd": -0.5}]}, "ground_state": {"method": "r²SCAN", "program": "dft", "energy_above_hull_meV_per_atom": 0, "magnetic_order": "none"}, "notes_on_the_results": {"notes": ["Another cut of this face gives 0.64 J/m²."]}, "run_times": {"this_property": ["The learned potential PET-OMat, first guess at the structure, which DFT may not use (16 atoms): 10 s on 4 vCPUs (Intel Xeon).", "The learned potential PET-OMat, screening and relaxations of candidate slabs, 4 runs (at most 112 atoms): from 39 s (1 face) to 3.1 min (13 faces) on 16 vCPUs (Intel Xeon), summing to 5.5 min.", "r²SCAN relaxation in a fixed cell, 6 runs (cell with vacuum): from 70 s (32 atoms, 16 k-points, 5 steps) to 6.0 min (64 atoms, 12 k-points, 5 steps) on 16 vCPUs, summing to 13 min.", "r²SCAN single point, 10 runs: from 52 s (32 atoms, 49 k-points, cell with vacuum) to 3.8 min (64 atoms, 24 k-points, cell with vacuum) on 16 vCPUs (Intel Xeon), summing to 18 min.", "Together these used 9.8 vCPU-hours.", "These runs were for 6 cuts of its faces together."]}}